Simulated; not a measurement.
{"material": "HfO2 with uncompensated vacancies on 1.56% of the O sites, stress-free", "wanted": "its permittivity, stiffness and piezoelectric constants", "series": ["HfO2 with n uncompensated anion vacancies, in a cell of 32 formula units, stress-free: the number n changes", "Fluorite oxides with 1 uncompensated anion vacancy, in a cell of 32 formula units, stress-free: the host changes"], "method": "Plane-wave PAW DFT in our DFT code, at 0 K, in a neutral periodic cell of 32 formula units, Hf32O63, with a smooth cutoff centred at 570 eV (510 in HSE06). Structures were searched with the learned potential PET-MAD, and relaxed on the forces of r²SCAN+rVV10. Vacancies and guest anions are on the lowest sites that a search of each stress-free phase found. The search for the tetragonal phase leans against forms in which Hf and Zr lose their eighth bond, so such a form can lie lower. The cell's edges are relaxed and its angles held, but for the monoclinic one. Values in r²SCAN, PBEsol, LDA and HSE06 are each relaxed again in that functional, on its own lattice. Gaps are between the last filled and the first empty level on four k-points that include Γ, after a search for lower electronic states. Optical permittivities and Born charges are by perturbation theory, on k-points that our DFT code refines. The ions' harmonic response, the stiffness and the Berry phases are by finite differences on the k-point (¼, ¼, ¼), and in HSE06 on those four points.", "definitions": "Permittivities are relative and at fixed strain, stiffnesses are at fixed field, and piezoelectric constants are the proper ones. All are those of one domain, with no part from moving walls, hopping defects or a change of phase. Axes 1, 2 and 3 are x, y and z, which lie along or near each cell's a, b and c. In the polar phase a is the long axis, and c points along the polarisation as counted from the fluorite structure. The tetragonal phase has a cell like the fluorite's, and its fourfold axis is that of its largest shift, which is usually a. d33f is along c, with the plane across it clamped. A mean is a third of the trace. The effective polar frequency is that at which one vibration with all the Born charges' strength would give the ions' part of the permittivity. The shifts are means along axis 3, for a field or a strain along it, and linearity is tested only there. Coordinations are Hoppe's effective ones.", "known_errors": ["Mean errors of r²SCAN+rVV10 against measurements at room temperature, with marks that were set beforehand: monoclinic and polar fluorites' static permittivity, 17% on 4 values (mark 25%); bulk yttria-stabilised zirconia's static permittivity, 21% on 4 values (mark 20%) and 44% on 1 change with doping, which misses; doped tetragonal and cubic films' static permittivity, 41% on 6 values (mark 25%), which misses; yttria-stabilised zirconia's optical permittivity, 9% on 1 value (mark 10%).", "For HfO2 and its alloys alone, the sizes were off by these amounts: static permittivity −31 to +145% (8 values).", "For ZrO2 and its alloys alone, the sizes were off by these amounts: static permittivity −11 to +27% (6 values); optical permittivity +9% (1 value).", "Laboratories differ by up to about half on these permittivities. Stiffnesses, piezoelectric constants, strained films and uncompensated vacancies weren't checked against measurements.", "Against denser k-meshes, in one or two doped cells, the semilocal permittivities, stiffnesses and e33 moved by 0.2% at most, and the shears' e by under 2%, but the one k-point splits tetragonal HfO2's two equal principal values by up to 6%.", "In 16 polar cells VASP, along our DFT code's patterns of shifts, differed on average by 2.9% in the ions' part of ε33, 3.7% in e33 and 0.6% in C33.", "In 3 doped hafnias, the standard deviation between two or three quasi-random arrangements was 0 to 2% in the monoclinic phase's mean static permittivity, 1 to 5% in the polar one's, 18 to 39% in the tetragonal one's and 7 to 43% in e33.", "In 5 doped zirconias, the standard deviation between two or three quasi-random arrangements was 0 to 1% in the monoclinic phase's mean static permittivity, 1 to 10% in the polar one's, 2 to 7% in the tetragonal one's and 3 to 32% in e33."], "doubts": ["Some of these results are doubtful; see the notes after them."], "phases": {"polar orthorhombic (Pca2₁)": {"mean_static_permittivity": {"r²SCAN+rVV10": 21.0, "r²SCAN": 21.7, "PBEsol": 22.3, "LDA": 21.2, "HSE06": 20.8}, "static_permittivity_11_22_33": {"r²SCAN+rVV10": [18.8, 22.8, 21.4], "r²SCAN": [19.3, 23.7, 22.0], "PBEsol": [20.1, 24.7, 22.2], "LDA": [19.1, 23.5, 20.9], "HSE06": [18.5, 22.6, 21.4]}, "mean_optical_permittivity": {"r²SCAN+rVV10": 4.9, "r²SCAN": 4.87, "PBEsol": 5.33, "LDA": 5.36, "HSE06": 4.56}, "e33_C_per_m2": {"r²SCAN+rVV10": -1.52, "r²SCAN": -1.38, "PBEsol": -1.45, "LDA": -1.6, "HSE06": -1.39}, "e31_C_per_m2": {"r²SCAN+rVV10": -1.49, "r²SCAN": -1.71, "PBEsol": -1.44, "LDA": -1.2, "HSE06": -1.75}, "e32_C_per_m2": {"r²SCAN+rVV10": -1.43, "r²SCAN": -1.43, "PBEsol": -1.38, "LDA": -1.35, "HSE06": -1.38}, "e15_C_per_m2": {"r²SCAN+rVV10": -0.22, "r²SCAN": -0.27, "PBEsol": -0.21, "LDA": -0.15, "HSE06": -0.28}, "e24_C_per_m2": {"r²SCAN+rVV10": 0.64, "r²SCAN": 0.63, "PBEsol": 0.68, "LDA": 0.71, "HSE06": 0.54}, "d33_pm_per_V": {"r²SCAN+rVV10": -2.6, "r²SCAN": -2.0, "PBEsol": -2.6, "LDA": -3.1, "HSE06": -2.0}, "d31_pm_per_V": {"r²SCAN+rVV10": -2.2, "r²SCAN": -3.2, "PBEsol": -2.2, "LDA": -1.1, "HSE06": -3.5}, "d32_pm_per_V": {"r²SCAN+rVV10": -1.8, "r²SCAN": -1.7, "PBEsol": -1.8, "LDA": -1.8, "HSE06": -1.5}, "d15_pm_per_V": {"r²SCAN+rVV10": -2.2, "r²SCAN": -2.9, "PBEsol": -2.3, "LDA": -1.5, "HSE06": -3.1}, "d24_pm_per_V": {"r²SCAN+rVV10": 6.4, "r²SCAN": 6.5, "PBEsol": 7.5, "LDA": 7.4, "HSE06": 5.5}, "d33f_pm_per_V": {"r²SCAN+rVV10": -3.88, "r²SCAN": -3.48, "PBEsol": -3.88, "LDA": -4.15, "HSE06": -3.45}, "C11_C22_C33_GPa": {"r²SCAN+rVV10": [409, 412, 392], "r²SCAN": [388, 410, 397], "PBEsol": [391, 392, 375], "LDA": [427, 410, 385], "HSE06": [382, 417, 403]}, "C23_C13_C12_GPa": {"r²SCAN+rVV10": [132, 120, 159], "r²SCAN": [131, 112, 149], "PBEsol": [128, 119, 155], "LDA": [137, 134, 174], "HSE06": [131, 108, 146]}, "C44_C55_C66_GPa": {"r²SCAN+rVV10": [99, 100, 142], "r²SCAN": [97, 94, 137], "PBEsol": [91, 93, 134], "LDA": [96, 102, 144], "HSE06": [99, 92, 136]}, "Hill_bulk_and_shear_moduli_GPa": {"r²SCAN+rVV10": [226, 120], "r²SCAN": [220, 117], "PBEsol": [217, 112], "LDA": [234, 119], "HSE06": [219, 118]}, "gap_eV": {"r²SCAN+rVV10": 2.09, "r²SCAN": 2.08, "PBEsol": 1.72, "LDA": 1.67, "HSE06": 2.72}, "lattice_constants_A": {"r²SCAN+rVV10": [5.23, 5.017, 5.035], "r²SCAN": [5.244, 5.029, 5.051], "PBEsol": [5.227, 5.017, 5.033], "LDA": [5.181, 4.976, 4.988], "HSE06": [5.243, 5.033, 5.054]}, "what_explains_them_in_r²SCAN+rVV10": {"volume_per_cation_site_A3": 33.02, "density_g_per_cm3": 10.559, "by_element": {"Hf": {"coordination": 6.7, "bond_A": 2.13, "bader_charge_e": 2.69, "mean_born_charge_e": 5.17, "shift_against_O_pm_per_MV_per_cm": 0.67, "shift_against_O_pm_per_percent_of_strain": -1.1}, "O": {"coordination": 3.4, "bond_A": 2.129, "bader_charge_e": -1.37, "mean_born_charge_e": -2.63}}, "largest_shear_stress_that_the_held_shape_leaves_GPa": 0.2, "anions'_mean_polar_shift_A": 0.294, "vacancies'_and_guest_anions'_sites": [{"what": "anion vacancy", "bonded_sites": ["Hf", "Hf", "Hf", "Hf"]}], "effective_polar_frequency_per_cm": 314, "ions'_part_of_the_permittivity_33": {"linear": 16.6, "between fields of ±1 MV/cm": 16.6}, "with_the_ions_clamped": {"e33_C_per_m2": 0.63, "C33_GPa": 447}, "ions'_part_of_e33_C_per_m2": {"linear": -2.15, "between strains of ±0.5%": -2.15}}}, "tetragonal (P4₂/nmc)": {"mean_static_permittivity": {"r²SCAN+rVV10": 76.3, "r²SCAN": 111.0, "PBEsol": 85.4, "LDA": 59.7, "HSE06": 77.5}, "static_permittivity's_principal_values": {"r²SCAN+rVV10": [17.0, 103.3, 108.5], "r²SCAN": [16.9, 153.8, 162.2], "PBEsol": [18.1, 115.4, 122.8], "LDA": [18.2, 74.5, 86.4], "HSE06": [17.2, 105.8, 109.6]}, "mean_optical_permittivity": {"r²SCAN+rVV10": 4.92, "r²SCAN": 4.88, "PBEsol": 5.36, "LDA": 5.42, "HSE06": 4.6}, "Hill_bulk_and_shear_moduli_GPa": {"r²SCAN+rVV10": [208, 70]}, "gap_eV": {"r²SCAN+rVV10": 1.96, "r²SCAN": 1.97, "PBEsol": 1.6, "LDA": 1.52, "HSE06": 2.62}, "lattice_constants_A": {"r²SCAN+rVV10": [5.171, 5.044, 5.043], "r²SCAN": [5.197, 5.055, 5.055], "PBEsol": [5.163, 5.042, 5.042], "LDA": [5.099, 5.0, 5.0], "HSE06": [5.183, 5.055, 5.055]}, "share_of_Hf_and_Zr_with_eight_bonds_of_those_that_vacancies_allow": {"r²SCAN+rVV10": 1.0, "r²SCAN": 1.0, "PBEsol": 1.0, "LDA": 1.0, "HSE06": 1.0}, "what_explains_them_in_r²SCAN+rVV10": {"volume_per_cation_site_A3": 32.88, "density_g_per_cm3": 10.605, "by_element": {"Hf": {"coordination": 6.5, "bond_A": 2.139, "bader_charge_e": 2.7, "mean_born_charge_e": 5.24, "shift_against_O_pm_per_MV_per_cm": 3.99}, "O": {"coordination": 3.3, "bond_A": 2.138, "bader_charge_e": -1.37, "mean_born_charge_e": -2.66}}, "anions'_mean_tetragonal_shift_along_a_b_c_A": [0.27, 0.0, 0.0], "vacancies'_and_guest_anions'_sites": [{"what": "anion vacancy", "bonded_sites": ["Hf", "Hf", "Hf", "Hf"]}], "effective_polar_frequency_per_cm": 150, "ions'_part_of_the_permittivity_33": {"linear": 100.8, "between fields of ±1 MV/cm": 97.9}}}, "monoclinic (P2₁/c)": {"mean_static_permittivity": {"r²SCAN+rVV10": 17.3, "r²SCAN": 17.7, "PBEsol": 18.3, "LDA": 17.6, "HSE06": 16.9}, "static_permittivity's_principal_values": {"r²SCAN+rVV10": [14.1, 18.1, 19.9], "r²SCAN": [14.5, 18.3, 20.2], "PBEsol": [14.9, 18.9, 21.1], "LDA": [14.2, 18.2, 20.3], "HSE06": [14.2, 17.4, 19.2]}, "mean_optical_permittivity": {"r²SCAN+rVV10": 4.73, "r²SCAN": 4.7, "PBEsol": 5.12, "LDA": 5.17, "HSE06": 4.4}, "Hill_bulk_and_shear_moduli_GPa": {"r²SCAN+rVV10": [183, 103]}, "gap_eV": {"r²SCAN+rVV10": 2.0, "r²SCAN": 1.99, "PBEsol": 1.56, "LDA": 1.46, "HSE06": 2.67}, "lattice_constants_A": {"r²SCAN+rVV10": [5.248, 5.087, 5.186], "r²SCAN": [5.288, 5.112, 5.182], "PBEsol": [5.262, 5.094, 5.178], "LDA": [5.204, 5.045, 5.144], "HSE06": [5.297, 5.126, 5.174]}, "what_explains_them_in_r²SCAN+rVV10": {"angles_deg": [90.0, 90.0, 99.2], "volume_per_cation_site_A3": 34.17, "density_g_per_cm3": 10.206, "by_element": {"Hf": {"coordination": 6.6, "bond_A": 2.124, "bader_charge_e": 2.68, "mean_born_charge_e": 5.1, "shift_against_O_pm_per_MV_per_cm": 0.48}, "O": {"coordination": 3.4, "bond_A": 2.125, "bader_charge_e": -1.36, "mean_born_charge_e": -2.59}}, "vacancies'_and_guest_anions'_sites": [{"what": "anion vacancy", "bonded_sites": ["Hf", "Hf", "Hf", "Hf"]}], "effective_polar_frequency_per_cm": 349, "ions'_part_of_the_permittivity_33": {"linear": 13.2, "between fields of ±1 MV/cm": 13.2}}}}, "changes": {"from": "HfO2, stress-free", "the polar phase's mean static permittivity": {"r²SCAN+rVV10": 0.1, "r²SCAN": 0.1, "PBEsol": 0.0, "LDA": 0.1, "HSE06": 0.0, "methods_agree_on_the_sign": "too close to tell"}, "the polar phase's e33, in C/m²": {"r²SCAN+rVV10": -0.12, "r²SCAN": -0.11, "PBEsol": -0.11, "LDA": -0.13, "HSE06": -0.09, "methods_agree_on_the_sign": "yes"}, "the polar phase's d33 with its plane clamped, in pm/V": {"r²SCAN+rVV10": -0.46, "r²SCAN": -0.38, "PBEsol": -0.46, "LDA": -0.51, "HSE06": -0.34, "methods_agree_on_the_sign": "yes"}, "the tetragonal phase's mean static permittivity": {"r²SCAN+rVV10": -3.3, "r²SCAN": -11.1, "PBEsol": 0.0, "LDA": 3.5, "HSE06": -3.8, "methods_agree_on_the_sign": "no"}, "the monoclinic phase's mean static permittivity": {"r²SCAN+rVV10": 0.0, "r²SCAN": 0.1, "PBEsol": 0.1, "LDA": 0.1, "HSE06": -0.1, "methods_agree_on_the_sign": "too close to tell"}}, "r²SCAN+rVV10_structure_of_the_polar_phase": {"cell_A": [[10.46, 0.0, 0.0], [0.0, 10.034, 0.0], [0.0, 0.0, 10.069]], "fractional_positions": {"Hf": "0.9817 0.9913 0.9982; 0.9828 0.9909 0.5017; 0.0178 0.7572 0.7491; 0.0169 0.7589 0.2496; 0.9834 0.4912 0.0009; 0.9837 0.4905 0.4991; 0.0160 0.2584 0.7503; 0.0161 0.2580 0.2494; 0.7650 0.9901 0.7540; 0.7662 0.9918 0.2501; 0.7361 0.7611 0.9981; 0.7331 0.7589 0.5010; 0.7662 0.4916 0.7498; 0.7664 0.4916 0.2500; 0.7333 0.2596 0.0004; 0.7339 0.2579 0.5004; 0.4834 0.9915 0.0001; 0.4842 0.9911 0.5001; 0.5164 0.7590 0.7498; 0.5170 0.7588 0.2490; 0.4840 0.4920 0.0003; 0.4839 0.4909 0.4996; 0.5167 0.2592 0.7502; 0.5159 0.2590 0.2500; 0.2662 0.9914 0.7494; 0.2661 0.9909 0.2500; 0.2333 0.7587 0.0002; 0.2340 0.7589 0.4995; 0.2668 0.4906 0.7497; 0.2663 0.4912 0.2498; 0.2334 0.2589 0.0002; 0.2337 0.2586 0.4997", "O": "0.8813 0.8542 0.6316; 0.8676 0.8539 0.3752; 0.8828 0.8528 0.1188; 0.9331 0.5916 0.8209; 0.8160 0.5886 0.5675; 0.9349 0.5885 0.3172; 0.8153 0.5891 0.0677; 0.8678 0.3547 0.8747; 0.8829 0.3548 0.6251; 0.8673 0.3542 0.3748; 0.8824 0.3552 0.1251; 0.9338 0.0860 0.8167; 0.8159 0.0880 0.5666; 0.9351 0.0876 0.3177; 0.8156 0.0905 0.0697; 0.6180 0.8958 0.8748; 0.6319 0.8955 0.6247; 0.6176 0.8953 0.3746; 0.6333 0.8961 0.1245; 0.6877 0.6648 0.8150; 0.5654 0.6612 0.5679; 0.6844 0.6613 0.3184; 0.5659 0.6632 0.0654; 0.6179 0.3973 0.8749; 0.6329 0.3955 0.6250; 0.6174 0.3949 0.3749; 0.6323 0.3960 0.1251; 0.6844 0.1628 0.8187; 0.5653 0.1616 0.5680; 0.6843 0.1607 0.3178; 0.5651 0.1619 0.0677; 0.3663 0.8553 0.8748; 0.3826 0.8544 0.6248; 0.3677 0.8544 0.3746; 0.3828 0.8549 0.1247; 0.4356 0.5886 0.8173; 0.3154 0.5884 0.5672; 0.4349 0.5886 0.3171; 0.3160 0.5892 0.0679; 0.3675 0.3546 0.8749; 0.3828 0.3544 0.6246; 0.3672 0.3548 0.3748; 0.3825 0.3549 0.1249; 0.4345 0.0887 0.8175; 0.3156 0.0885 0.5680; 0.4345 0.0888 0.3180; 0.3154 0.0889 0.0678; 0.1130 0.8927 0.8750; 0.1329 0.8952 0.6247; 0.1173 0.8955 0.3752; 0.1326 0.8955 0.1249; 0.1858 0.6605 0.8178; 0.0653 0.6612 0.5665; 0.1844 0.6617 0.3174; 0.0666 0.6604 0.0689; 0.1171 0.3955 0.8746; 0.1326 0.3948 0.6249; 0.1174 0.3950 0.3746; 0.1327 0.3955 0.1250; 0.1837 0.1604 0.8182; 0.0657 0.1608 0.5680; 0.1846 0.1614 0.3172; 0.0645 0.1628 0.0663"}}, "notes_on_the_results": {"doubts": ["The methods disagree widely on the tetragonal phase's mean static permittivity: from 59.7 to 111.0."]}, "run_times": ["one phase's search with PET-MAD, and its r²SCAN+rVV10 relaxations in our DFT code, 3 runs (96 atoms): 83 to 106 s each on 4 vCPUs (AMD EPYC).", "r²SCAN+rVV10 single points in our DFT code with a vacancy on each distinct site, and relaxations with steps from PET-MAD, 3 runs (95 atoms): 320 to 441 s each on 4 vCPUs (AMD EPYC).", "r²SCAN+rVV10 relaxations and responses to fields and strains, for 3 phases, in our DFT code (95 atoms): 257 s on one H200.", "the phases relaxed again in r²SCAN, in our DFT code, with steps from PET-MAD (95 atoms): 514 s on 4 vCPUs (AMD EPYC).", "r²SCAN relaxations and responses to fields and strains, for 3 phases, in our DFT code (95 atoms): 3,829 s on 8 vCPUs (AMD EPYC).", "the phases relaxed again in PBEsol, in our DFT code, with steps from PET-MAD (95 atoms): 280 s on 4 vCPUs (AMD EPYC).", "PBEsol relaxations and responses to fields and strains, for 3 phases, in our DFT code (95 atoms): 2,308 s on 8 vCPUs (AMD EPYC).", "the phases relaxed again in LDA, in our DFT code, with steps from PET-MAD (95 atoms): 347 s on 4 vCPUs (AMD EPYC).", "LDA relaxations and responses to fields and strains, for 3 phases, in our DFT code (95 atoms): 1,981 s on 8 vCPUs (AMD EPYC).", "HSE06 relaxations and responses to fields and strains, for 3 phases, in our DFT code (95 atoms): 537 s on one H200."]}